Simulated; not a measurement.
{"subject": "A step of wet etching: the Si–O bond of Si(OSiH₃)F₂–OSiH₃, attacked in water by water, with 1 further water molecule", "context": "The cluster is a free molecule that stands for one site of SiO₂, with no lattice to hold it. The etchant is met in rinses and every aqueous bath. Clusters and etchants are crossed systematically, so this needn't be a workable etch, and one step's rate isn't a film's etch rate.", "cluster_smiles": "F[Si:1](F)(O[SiH3])[O:2][SiH3]", "etchant_smiles": "[OH2:3]", "numbered_atoms": "1 is the centre, 2 leaves it, and 3 or an atom like it attacks. Protons on N, O, S and halogens are free to move, so the names are of the starting forms.", "total_charge": 0, "method": {"search": "A learned potential (OrbMol-v2), with a correction for the solvent that we fitted to DFT, searched at random for the complexes, intermediates and saddles, with protons passing directly or by way of the other molecules. It kept only paths on which the named etchant breaks the named bond, though a water may bind the centre too, and which leave the cluster's other bonds whole. So an attack by another of the molecules, on another bond or on a capping group may be faster. Most of that search ran on a quicker network that we taught to copy the potential, which then refined the lowest. All structures are closed shells, so no path by way of radicals, or of the solid's own electrons and holes, was searched.", "structures_and_vibrations": "B3LYP-D4 in PySCF, in a C-PCM continuum of water with SMD's radii (but at least 2 Å for metals), then converged the lowest candidates, followed each saddle downhill to both its ends by relaxations in short steps, and gave the vibrations, by differences of its forces. Its basis is def2-SVP on H to F, and def2-TZVP on heavier atoms without the main groups' f functions, with diffuse functions on N, chalcogens and halogens. Every structure, vibration and energy here is from DFT or beyond. ", "energies": "Final energies are single points by PySCF, in the def2-TZVPD basis with density fitting, in SMD's continuum of water at 25 °C, with SMD18's radii for Br and I and at least 2 Å for each metal. Elements past Kr have def2's scalar-relativistic core potentials, and there is no other relativity, no spin–orbit coupling and no counterpoise correction. The second continuum is C-PCM, with 1.2 times the van der Waals radii (1.32 Å for H, and at least 2.4 Å for metals) and no surface tensions. The values in a vacuum are on the same structures. There most ions with two or more negative charges don't bind their last electrons, which only the basis holds in. CCSD(T) is a composite estimate of its basis limit in a vacuum, with ωB97M-V's solvation energy added: Hartree–Fock in quadruple zeta, MP2's correlation extrapolated from triple and quadruple zeta (both by PySCF), and Psi4's DLPNO-CCSD(T) less its local MP2 in triple zeta, with its normal cut-offs, but for a tight one on pairs and looser ones on triples. The bases are jun-cc-pV(n+d)Z for H, B to F and Al to Cl, cc-pwCVnZ for the d block, and aug-cc-pwCVnZ less its highest diffuse shell for the heavier p block, with core potentials from Cu on. The d block's outer cores and the heavier p block's d shells are correlated, and other cores are frozen. On 14 small reactions of ours, the local approximation was 0.014 eV (0.6% of their mean size) from canonical CCSD(T) on average, and at most 0.04 eV (3%), and bound every complex a little too weakly.", "charges_and_bond_orders": "Charges, Wiberg's bond orders (both in intrinsic atomic orbitals) and frontier levels are ωB97M-V's in SMD. Atoms are numbered by their lines in that point's own structure, and angles are in degrees.", "free_energies": "A free energy adds to each method's energy the zero-point and thermal terms of a rigid rotor and harmonic oscillator, with Grimme's free-rotor entropy for soft modes, at 1 mol/L. Each state is the lowest arrangement that was found for it, with no symmetry number or entropy of conformers, so values are for one bond. Changes of conformer and of hydrogen bonds, the moves of protons away from an intermediate's centre or within the reactants' and products' complexes, and a metal's uptake of water are all taken to be fast.", "barriers_and_rates": "The barrier is the largest rise in free energy along the path, from the separate reactants, their complex, or any intermediate that is reached before that rise's top. B3LYP-D4, with estimated thermal terms, judges which minima off the path are so reached. But where such a minimum seemed deep enough to raise the barrier, and its way in lay within about 30 kJ/mol of that top, ωB97M-V at 25 °C settles it for all methods. Every method's barrier is along the path that is lowest by ωB97M-V, which needn't be its own lowest. Rates are Eyring's, with no tunnelling or recrossing. The continuum is that of pure water at 25 °C at every temperature, which is a rough stand-in for a hot or concentrated bath, and its own entropy is counted in the energy. Bringing molecules together costs a gas's entropy here, so a barrier from the separate reactants probably grows too fast with temperature, by roughly 15 kJ/mol in 100 K, and these rates give no reliable activation energy."}, "known_errors": "These calculations missed their check against measurements, in every method. On 31 measured rates of molecules in water, ωB97M-V's barriers are 13 kJ/mol (17%) off on average, which is over a hundredfold in rate. It orders 49 of 53 clearly different pairs of molecules' rates rightly, but its differences are about as far off as the measured ones are large. Against 19 etch rates of Si, Ge and their compounds, each taken as one site's barrier, it's 27 kJ/mol (30%) off, and orders only 16 of 21 clear pairs rightly, so it doesn't predict selectivities. Its 22 activation energies are 30 kJ/mol (51%) too low on average. No molecule tested an oxidation, fluoride's attack on Si, or any bond of Si or Ge but Si–O, and nothing tested HfO₂, ZrO₂, a low-k film or any III–V compound but AlN. For Si–O bonds, ωB97M-V's barriers are 13 kJ/mol (19%) too high on average for four methylsiloxanes with H₃O⁺ and OH⁻, but 30 (30%) too low against six etch rates of silica. In our own tests, three new searches in place of the one, with an earlier and less thorough way of following them up, moved 102 barriers by 4 kJ/mol (6%) on average, 13 of them by over 10, and by at most 26. Converging and vibrating the structures again in a triple-zeta basis on every atom moved 21 smaller cases' barriers by 1.2 kJ/mol (1.4%) on average, and by at most 4. The forces leave out the grid's response. Adding it, on a finer grid, moved 34 structures' free energies by 0.3 kJ/mol on average (0.4% of a typical barrier), and by at most 3.", "separate_reactants": {"about": "The zero of every level is the cluster alone at 1 mol/L, and the etchant together with its waters at 27.7 mol/L, which is pure water's 55.3 shared among such clusters, each in the continuum.", "cluster": {"centre": "Si2", "centre's_charge": 2.09, "centre's_neighbours": [{"atoms": "Si2–O6", "group": "O(Si), which leaves", "length_ang": 1.59, "bond_order": 0.78, "charge": -1.02, "hydrogen_bonds_accepted": 0}, {"atoms": "Si2–F1", "group": "F", "length_ang": 1.597, "bond_order": 0.64, "charge": -0.58, "hydrogen_bonds_accepted": 0, "angle_from_the_leaving_atom": 109}, {"atoms": "Si2–F3", "group": "F", "length_ang": 1.596, "bond_order": 0.64, "charge": -0.58, "hydrogen_bonds_accepted": 0, "angle_from_the_leaving_atom": 109}, {"atoms": "Si2–O4", "group": "O(Si)", "length_ang": 1.589, "bond_order": 0.78, "charge": -1.02, "hydrogen_bonds_accepted": 0, "angle_from_the_leaving_atom": 115}], "highest_filled_eV": -11.351, "lowest_empty_eV": 0.655, "imaginary_modes_counted_as_real_per_cm": ["36i"]}, "etchant_with_its_waters": {"molecules": "2 H₂O", "highest_filled_eV": -11.431}}, "mechanism": "associative: the centre takes a new group, and the bond breaks afterwards", "lowest_path_found": [{"point": "the reactants' complex", "molecules": "Si₃H₆O₂F₂ + 2 H₂O", "free_energy_at_25_C_kJ_per_mol": {"ωB97M-V": 19.9, "PBE0-D3(BJ)": 24.1, "r²SCAN-D4": 19.0, "LC-ωPBE-D3(BJ)": 24.4, "CCSD(T)": 24.3, "ωB97M-V in C-PCM": 20.2}, "energy_without_thermal_terms_by_ωB97M-V_kJ_per_mol": -25.8, "centre": "Si2", "centre's_charge": 2.06, "centre's_neighbours": [{"atoms": "Si2–O6", "group": "O(Si), which leaves", "length_ang": 1.594, "bond_order": 0.77, "charge": -1.02, "hydrogen_bonds_accepted": 0}, {"atoms": "Si2–F1", "group": "F", "length_ang": 1.597, "bond_order": 0.64, "charge": -0.57, "hydrogen_bonds_accepted": 0, "angle_from_the_leaving_atom": 112}, {"atoms": "Si2–F3", "group": "F", "length_ang": 1.602, "bond_order": 0.63, "charge": -0.58, "hydrogen_bonds_accepted": 0, "angle_from_the_leaving_atom": 107}, {"atoms": "Si2–O4", "group": "O(Si)", "length_ang": 1.594, "bond_order": 0.77, "charge": -1.01, "hydrogen_bonds_accepted": 0, "angle_from_the_leaving_atom": 117}], "imaginary_modes_counted_as_real_per_cm": ["16i"]}, {"point": "saddle 1", "what": "Between the two ends of its descents, Si2–O9 forms.", "unstable_mode_per_cm": "150i", "that_mode_mostly_changes": ["Si2–O9"], "free_energy_at_25_C_kJ_per_mol": {"ωB97M-V": 35.2, "PBE0-D3(BJ)": 39.6, "r²SCAN-D4": 33.5, "LC-ωPBE-D3(BJ)": 40.0, "CCSD(T)": 43.7, "ωB97M-V in C-PCM": 36.2}, "energy_without_thermal_terms_by_ωB97M-V_kJ_per_mol": -16.0, "centre": "Si2", "centre's_charge": 2.02, "centre's_neighbours": [{"atoms": "Si2–O6", "group": "O(Si), which leaves", "length_ang": 1.616, "bond_order": 0.74, "charge": -1.02, "hydrogen_bonds_accepted": 0}, {"atoms": "Si2–F1", "group": "F", "length_ang": 1.608, "bond_order": 0.63, "charge": -0.58, "hydrogen_bonds_accepted": 0, "angle_from_the_leaving_atom": 116}, {"atoms": "Si2–F3", "group": "F", "length_ang": 1.641, "bond_order": 0.58, "charge": -0.61, "hydrogen_bonds_accepted": 0, "angle_from_the_leaving_atom": 100}, {"atoms": "Si2–O4", "group": "O(Si)", "length_ang": 1.611, "bond_order": 0.75, "charge": -1.01, "hydrogen_bonds_accepted": 0, "angle_from_the_leaving_atom": 120}, {"atoms": "Si2–O9", "group": "OH₂", "length_ang": 2.279, "bond_order": 0.21, "charge": -0.73, "hydrogen_bonds_accepted": 0, "angle_from_the_leaving_atom": 83}]}, {"point": "intermediate 1", "what": "an adduct", "molecules": "Si₃H₈O₃F₂ + H₂O", "free_energy_at_25_C_kJ_per_mol": {"ωB97M-V": 32.6, "PBE0-D3(BJ)": 35.4, "r²SCAN-D4": 28.3, "LC-ωPBE-D3(BJ)": 34.6, "CCSD(T)": 41.9, "ωB97M-V in C-PCM": 35.2}, "energy_without_thermal_terms_by_ωB97M-V_kJ_per_mol": -22.5, "centre": "Si2", "centre's_charge": 1.98, "centre's_neighbours": [{"atoms": "Si2–O6", "group": "O(Si), which leaves", "length_ang": 1.637, "bond_order": 0.71, "charge": -1.02, "hydrogen_bonds_accepted": 0}, {"atoms": "Si2–F1", "group": "F", "length_ang": 1.625, "bond_order": 0.61, "charge": -0.59, "hydrogen_bonds_accepted": 0, "angle_from_the_leaving_atom": 121}, {"atoms": "Si2–F3", "group": "F", "length_ang": 1.686, "bond_order": 0.53, "charge": -0.62, "hydrogen_bonds_accepted": 0, "angle_from_the_leaving_atom": 95}, {"atoms": "Si2–O4", "group": "O(Si)", "length_ang": 1.639, "bond_order": 0.71, "charge": -1.02, "hydrogen_bonds_accepted": 0, "angle_from_the_leaving_atom": 121}, {"atoms": "Si2–O9", "group": "OH₂", "length_ang": 1.919, "bond_order": 0.38, "charge": -0.7, "hydrogen_bonds_accepted": 0, "angle_from_the_leaving_atom": 85}]}, {"point": "saddle 2", "what": "Between the two ends of its descents, H16 moves from O9 to O6 and H19 moves from O8 to O9.", "unstable_mode_per_cm": "173i", "that_mode_mostly_changes": ["O6–H16", "O8–H19", "O9–H19"], "free_energy_at_25_C_kJ_per_mol": {"ωB97M-V": 71.4, "PBE0-D3(BJ)": 70.8, "r²SCAN-D4": 60.3, "LC-ωPBE-D3(BJ)": 71.4, "CCSD(T)": 84.6, "ωB97M-V in C-PCM": 78.2}, "energy_without_thermal_terms_by_ωB97M-V_kJ_per_mol": 13.1, "centre": "Si2", "centre's_charge": 1.97, "centre's_neighbours": [{"atoms": "Si2–O6", "group": "O(Si), which leaves", "length_ang": 1.74, "bond_order": 0.56, "charge": -1.03, "hydrogen_bonds_accepted": 1}, {"atoms": "Si2–F1", "group": "F", "length_ang": 1.64, "bond_order": 0.59, "charge": -0.6, "hydrogen_bonds_accepted": 0, "angle_from_the_leaving_atom": 92}, {"atoms": "Si2–F3", "group": "F", "length_ang": 1.715, "bond_order": 0.5, "charge": -0.64, "hydrogen_bonds_accepted": 0, "angle_from_the_leaving_atom": 175}, {"atoms": "Si2–O4", "group": "O(Si)", "length_ang": 1.657, "bond_order": 0.68, "charge": -1.02, "hydrogen_bonds_accepted": 0, "angle_from_the_leaving_atom": 92}, {"atoms": "Si2–O8", "group": "OH", "length_ang": 1.711, "bond_order": 0.61, "charge": -0.8, "hydrogen_bonds_accepted": 1, "angle_from_the_leaving_atom": 88}], "other_changing_bonds": [{"atoms": "O6–H16", "length_ang": 1.834, "bond_order": 0.08}, {"atoms": "O8–H19", "length_ang": 1.318, "bond_order": 0.31}, {"atoms": "O9–H19", "length_ang": 1.117, "bond_order": 0.51}]}, {"point": "intermediate 2", "what": "an adduct", "molecules": "Si₃H₈O₃F₂ + H₂O", "free_energy_at_25_C_kJ_per_mol": {"ωB97M-V": 44.3, "PBE0-D3(BJ)": 46.7, "r²SCAN-D4": 41.0, "LC-ωPBE-D3(BJ)": 45.3, "CCSD(T)": 53.9, "ωB97M-V in C-PCM": 46.7}, "energy_without_thermal_terms_by_ωB97M-V_kJ_per_mol": -9.8, "note": "It's the same molecule as intermediate 3, but for its conformer and any protons away from the centre, with a like group named as the one that leaves. So no saddle need be crossed between them.", "centre": "Si2", "centre's_charge": 1.99, "centre's_neighbours": [{"atoms": "Si2–O6", "group": "OH(Si), which leaves", "length_ang": 1.949, "bond_order": 0.36, "charge": -0.84, "hydrogen_bonds_accepted": 0}, {"atoms": "Si2–F1", "group": "F", "length_ang": 1.667, "bond_order": 0.54, "charge": -0.62, "hydrogen_bonds_accepted": 0, "angle_from_the_leaving_atom": 178}, {"atoms": "Si2–F3", "group": "F", "length_ang": 1.626, "bond_order": 0.6, "charge": -0.59, "hydrogen_bonds_accepted": 0, "angle_from_the_leaving_atom": 85}, {"atoms": "Si2–O4", "group": "O(Si)", "length_ang": 1.642, "bond_order": 0.68, "charge": -1.02, "hydrogen_bonds_accepted": 0, "angle_from_the_leaving_atom": 84}, {"atoms": "Si2–O9", "group": "OH", "length_ang": 1.644, "bond_order": 0.75, "charge": -0.91, "hydrogen_bonds_accepted": 0, "angle_from_the_leaving_atom": 89}]}, {"point": "saddle 3", "what": "Between the two ends of its descents, Si2–O6 breaks.", "unstable_mode_per_cm": "155i", "that_mode_mostly_changes": ["Si2–O6"], "free_energy_at_25_C_kJ_per_mol": {"ωB97M-V": 45.0, "PBE0-D3(BJ)": 48.3, "r²SCAN-D4": 42.8, "LC-ωPBE-D3(BJ)": 48.6, "CCSD(T)": 54.3, "ωB97M-V in C-PCM": 45.3}, "energy_without_thermal_terms_by_ωB97M-V_kJ_per_mol": -5.8, "centre": "Si2", "centre's_charge": 2.01, "centre's_neighbours": [{"atoms": "Si2–O6", "group": "OH(Si), which leaves", "length_ang": 2.259, "bond_order": 0.21, "charge": -0.87, "hydrogen_bonds_accepted": 0}, {"atoms": "Si2–F1", "group": "F", "length_ang": 1.635, "bond_order": 0.58, "charge": -0.61, "hydrogen_bonds_accepted": 0, "angle_from_the_leaving_atom": 178}, {"atoms": "Si2–F3", "group": "F", "length_ang": 1.608, "bond_order": 0.63, "charge": -0.58, "hydrogen_bonds_accepted": 0, "angle_from_the_leaving_atom": 81}, {"atoms": "Si2–O4", "group": "O(Si)", "length_ang": 1.619, "bond_order": 0.71, "charge": -1.02, "hydrogen_bonds_accepted": 0, "angle_from_the_leaving_atom": 81}, {"atoms": "Si2–O9", "group": "OH", "length_ang": 1.627, "bond_order": 0.78, "charge": -0.9, "hydrogen_bonds_accepted": 0, "angle_from_the_leaving_atom": 83}], "other_imaginary_modes_counted_as_real_per_cm": ["47i"]}, {"point": "the products' complex", "molecules": "Si₂H₄O₂F₂ + SiH₄O + H₂O", "free_energy_at_25_C_kJ_per_mol": {"ωB97M-V": 27.4, "PBE0-D3(BJ)": 22.6, "r²SCAN-D4": 20.9, "LC-ωPBE-D3(BJ)": 27.3, "CCSD(T)": 32.5, "ωB97M-V in C-PCM": 29.9}, "energy_without_thermal_terms_by_ωB97M-V_kJ_per_mol": -20.4, "centre": "Si2", "centre's_charge": 2.07, "centre's_neighbours": [{"atoms": "Si2–O6", "group": "OH(Si), which leaves", "length_ang": 3.509, "bond_order": 0, "charge": -0.89, "hydrogen_bonds_accepted": 1}, {"atoms": "Si2–F1", "group": "F", "length_ang": 1.601, "bond_order": 0.63, "charge": -0.58, "hydrogen_bonds_accepted": 0}, {"atoms": "Si2–F3", "group": "F", "length_ang": 1.598, "bond_order": 0.64, "charge": -0.58, "hydrogen_bonds_accepted": 0}, {"atoms": "Si2–O4", "group": "O(Si)", "length_ang": 1.597, "bond_order": 0.76, "charge": -1.02, "hydrogen_bonds_accepted": 0}, {"atoms": "Si2–O9", "group": "OH", "length_ang": 1.602, "bond_order": 0.82, "charge": -0.93, "hydrogen_bonds_accepted": 0}]}], "barrier": {"at_25_C_kJ_per_mol": {"ωB97M-V": 71.4, "PBE0-D3(BJ)": 70.8, "r²SCAN-D4": 60.3, "LC-ωPBE-D3(BJ)": 71.4, "CCSD(T)": 84.6, "ωB97M-V in C-PCM": 78.2}, "range_over_the_methods_kJ_per_mol": 24.3, "that_range_as_percent_of_ωB97M-V's_barrier": 34, "by_ωB97M-V_it_runs": "from the separate reactants to saddle 2", "its_parts_by_ωB97M-V_kJ_per_mol": {"energy_in_a_vacuum": 49.4, "the_continuum": -36.2, "zero_point_energy": 9.1, "thermal_enthalpy": -8.4, "minus_T_times_entropy": 57.6}, "the_same_rise_by_the_structures'_B3LYP-D4_kJ_per_mol": 77.7}, "rates": [{"celsius": 25, "barrier_by_ωB97M-V_kJ_per_mol": 71.4, "log10_of_the_rate_per_second_in_pure_water": {"ωB97M-V": 0.3, "PBE0-D3(BJ)": 0.4, "r²SCAN-D4": 2.2, "LC-ωPBE-D3(BJ)": 0.3, "CCSD(T)": -2.0, "ωB97M-V in C-PCM": -0.9}}, {"celsius": 80, "barrier_by_ωB97M-V_kJ_per_mol": 81.4, "log10_of_the_rate_per_second_in_pure_water": {"ωB97M-V": 0.8, "PBE0-D3(BJ)": 0.9, "r²SCAN-D4": 2.5, "LC-ωPBE-D3(BJ)": 0.8, "CCSD(T)": -1.1, "ωB97M-V in C-PCM": -0.2}}, {"celsius": 160, "barrier_by_ωB97M-V_kJ_per_mol": 95.8, "log10_of_the_rate_per_second_in_pure_water": {"ωB97M-V": 1.4, "PBE0-D3(BJ)": 1.5, "r²SCAN-D4": 2.7, "LC-ωPBE-D3(BJ)": 1.4, "CCSD(T)": -0.2, "ωB97M-V in C-PCM": 0.6}}], "another_path": {"mechanism": "associative: the centre takes a new group, and the bond breaks afterwards", "points": ["the reactants' complex", "saddle 1", "intermediate 1", {"point": "saddle 4", "what": "Between the two ends of its descents, H17 moves from O8 to O4 and H19 moves from O9 to O8.", "unstable_mode_per_cm": "127i", "that_mode_mostly_changes": ["O4–H17", "O9–H19"], "free_energy_at_25_C_kJ_per_mol": {"ωB97M-V": 74.6, "PBE0-D3(BJ)": 73.9, "r²SCAN-D4": 64.5, "LC-ωPBE-D3(BJ)": 74.0, "CCSD(T)": 89.1, "ωB97M-V in C-PCM": 84.0}, "energy_without_thermal_terms_by_ωB97M-V_kJ_per_mol": 12.2, "centre": "Si2", "centre's_charge": 1.97, "centre's_neighbours": [{"atoms": "Si2–O6", "group": "O(Si), which leaves", "length_ang": 1.656, "bond_order": 0.69, "charge": -1.02, "hydrogen_bonds_accepted": 0}, {"atoms": "Si2–F1", "group": "F", "length_ang": 1.697, "bond_order": 0.52, "charge": -0.64, "hydrogen_bonds_accepted": 0, "angle_from_the_leaving_atom": 92}, {"atoms": "Si2–F3", "group": "F", "length_ang": 1.649, "bond_order": 0.58, "charge": -0.59, "hydrogen_bonds_accepted": 0, "angle_from_the_leaving_atom": 118}, {"atoms": "Si2–O4", "group": "O(Si)", "length_ang": 1.76, "bond_order": 0.54, "charge": -1.02, "hydrogen_bonds_accepted": 1, "angle_from_the_leaving_atom": 94}, {"atoms": "Si2–O9", "group": "OH", "length_ang": 1.709, "bond_order": 0.62, "charge": -0.81, "hydrogen_bonds_accepted": 1, "angle_from_the_leaving_atom": 119}], "other_changing_bonds": [{"atoms": "O4–H17", "length_ang": 1.802, "bond_order": 0.08}, {"atoms": "O8–H19", "length_ang": 1.091, "bond_order": 0.54}, {"atoms": "O9–H19", "length_ang": 1.369, "bond_order": 0.28}]}, {"point": "intermediate 3", "what": "an adduct", "molecules": "Si₃H₈O₃F₂ + H₂O", "free_energy_at_25_C_kJ_per_mol": {"ωB97M-V": 45.6, "PBE0-D3(BJ)": 48.4, "r²SCAN-D4": 42.4, "LC-ωPBE-D3(BJ)": 46.6, "CCSD(T)": 55.7, "ωB97M-V in C-PCM": 47.4}, "energy_without_thermal_terms_by_ωB97M-V_kJ_per_mol": -10.5, "note": "It's the same molecule as intermediate 2, but for its conformer and any protons away from the centre, with a like group named as the one that leaves. So no saddle need be crossed between them.", "centre": "Si2", "centre's_charge": 1.98, "centre's_neighbours": [{"atoms": "Si2–O6", "group": "O(Si), which leaves", "length_ang": 1.646, "bond_order": 0.68, "charge": -1.02, "hydrogen_bonds_accepted": 0}, {"atoms": "Si2–F1", "group": "F", "length_ang": 1.683, "bond_order": 0.54, "charge": -0.62, "hydrogen_bonds_accepted": 0, "angle_from_the_leaving_atom": 94}, {"atoms": "Si2–F3", "group": "F", "length_ang": 1.628, "bond_order": 0.6, "charge": -0.59, "hydrogen_bonds_accepted": 0, "angle_from_the_leaving_atom": 118}, {"atoms": "Si2–O4", "group": "OH(Si)", "length_ang": 1.894, "bond_order": 0.38, "charge": -0.84, "hydrogen_bonds_accepted": 0, "angle_from_the_leaving_atom": 85}, {"atoms": "Si2–O8", "group": "OH", "length_ang": 1.649, "bond_order": 0.74, "charge": -0.91, "hydrogen_bonds_accepted": 0, "angle_from_the_leaving_atom": 124}]}, "intermediate 2", "saddle 3", "the products' complex"], "barrier_at_25_C_kJ_per_mol": {"ωB97M-V": 74.6, "PBE0-D3(BJ)": 73.9, "r²SCAN-D4": 64.5, "LC-ωPBE-D3(BJ)": 74.0, "CCSD(T)": 89.1, "ωB97M-V in C-PCM": 84.0}}, "net_reaction": {"about": "That bond's reaction with the neutral reagent, between separate molecules in the continuum with no explicit water, each at 1 mol/L but for water, which is pure. Against eight measured equilibria, ωB97M-V's net reactions are 28 kJ/mol (109%) too favourable for the four in which HF replaces a borate's OH, and 6 (47%) off on average for the rest.", "smiles": "F[Si](F)(O[SiH3])O[SiH3] + O >> O[SiH3] + O[Si](F)(F)O[SiH3]", "free_energy_at_25_C_kJ_per_mol": {"ωB97M-V": 6.5, "PBE0-D3(BJ)": 7.6, "r²SCAN-D4": 5.5, "LC-ωPBE-D3(BJ)": 9.4, "CCSD(T)": 9.1, "ωB97M-V in C-PCM": 7.0}, "energy_without_thermal_terms_by_ωB97M-V_kJ_per_mol": 17.1}, "other_saddles_or_held_points": {"about": "These are the structures' own B3LYP-D4 energies, with no thermal terms, above the reactants' complex. None is on the paths above.", "list": [{"between": ["intermediate 3", "an adduct"], "is_a_saddle": true, "energy_kJ_per_mol": 36.0, "changing_bonds_ang": ["O–H 1.21", "O–H 1.21"]}, {"between": ["intermediate 2", "an adduct"], "is_a_saddle": true, "energy_kJ_per_mol": 36.6, "changing_bonds_ang": ["O–H 1.21", "O–H 1.21"]}, {"between": ["intermediate 1", "an adduct"], "is_a_saddle": true, "energy_kJ_per_mol": 54.7, "changing_bonds_ang": ["O–H 2.20"]}]}, "starts_in_the_search": 12172, "series": ["Si–OSiH₃, with F or OSiH₃ on the centre, in which what changes is the number of OSiH₃ groups on the centre", "Si(OSiH₃)–OSiH₃, with OH or F on the centre, in which what changes is the number of F groups on the centre", "Si(OSiH₃)F₂–OSiH₃ with each etchant"], "structures_ang": {"the separate cluster": ["F 0.261 2.665 0.626", "Si -0.542 1.388 0.104", "F -1.991 1.951 -0.260", "O 0.155 0.840 -1.214", "Si 0.895 -0.224 -2.245", "O -0.681 0.331 1.283", "Si -0.407 -1.057 2.145", "H 0.279 -0.064 -3.579", "H 0.693 -1.600 -1.737", "H 2.336 0.105 -2.293", "H 0.588 -1.880 1.422", "H 0.105 -0.674 3.479", "H -1.691 -1.781 2.269"], "the reactants' complex": ["F -0.776 -0.713 1.974", "Si 0.626 -1.033 1.281", "F 1.211 -2.219 2.186", "O 0.424 -1.635 -0.182", "Si 0.261 -1.417 -1.817", "O 1.639 0.189 1.417", "Si 2.092 1.741 1.050", "O -3.249 0.023 -0.289", "O -0.726 1.194 -0.197", "H 1.080 -0.270 -2.263", "H 0.749 -2.661 -2.453", "H -1.165 -1.212 -2.150", "H 1.180 2.699 1.708", "H 3.462 1.905 1.586", "H 2.102 1.937 -0.415", "H -3.136 -0.804 -0.783", "H -3.515 -0.262 0.600", "H -1.638 0.827 -0.246", "H -0.621 1.712 -1.007"], "saddle 1": ["F 1.138 -1.495 1.933", "Si 1.119 -0.348 0.806", "F 2.579 0.302 1.179", "O 1.418 -0.800 -0.710", "Si 0.962 -1.744 -1.990", "O 0.163 0.923 1.094", "Si 0.194 2.501 1.588", "O -2.493 0.280 -0.948", "O -0.869 -1.392 0.416", "H -0.315 -1.257 -2.558", "H 0.833 -3.156 -1.568", "H 2.035 -1.621 -3.003", "H 0.656 2.577 2.994", "H 1.100 3.287 0.718", "H -1.189 3.016 1.478", "H -2.262 1.199 -0.740", "H -2.250 0.175 -1.882", "H -1.508 -0.783 -0.044", "H -1.311 -1.664 1.235"], "intermediate 1": ["F 1.547 -2.280 -0.133", "Si 0.780 -0.847 -0.125", "F 2.115 -0.080 -0.815", "O 0.823 0.015 1.269", "Si 1.706 1.275 1.873", "O -0.247 -0.436 -1.331", "Si -0.232 0.574 -2.639", "O -2.876 -0.458 0.855", "O -0.696 -1.848 0.583", "H 3.131 0.893 2.016", "H 1.593 2.459 0.988", "H 1.142 1.594 3.204", "H 0.727 0.092 -3.660", "H 0.131 1.950 -2.225", "H -1.602 0.569 -3.202", "H -2.683 0.417 1.228", "H -3.279 -0.275 -0.009", "H -0.530 -2.303 1.426", "H -1.549 -1.310 0.699"], "saddle 2": ["F 0.610 1.669 -1.431", "Si 0.421 0.167 -0.803", "F 0.707 -0.494 -2.359", "O -1.115 -0.456 -0.776", "Si -2.086 -1.310 -1.798", "O 0.262 0.797 0.811", "Si -1.119 1.197 1.614", "O 1.816 -0.672 -0.275", "O 2.543 0.055 1.899", "H -1.505 -2.641 -2.097", "H -2.311 -0.573 -3.065", "H -3.383 -1.491 -1.104", "H -2.028 2.017 0.774", "H -1.853 0.001 2.097", "H -0.709 1.998 2.794", "H 1.730 0.628 1.897", "H 2.328 -1.159 -0.939", "H 3.318 0.647 1.878", "H 2.375 -0.379 0.883"], "intermediate 2": ["F 2.659 -0.242 -1.170", "Si 1.272 0.138 -0.326", "F 1.183 1.621 -0.987", "O 0.355 -1.056 -0.982", "Si 0.507 -2.296 -2.064", "O -0.380 0.616 0.591", "Si -1.832 -0.254 0.505", "O -0.281 2.854 1.827", "O 2.015 -0.006 1.134", "H 0.837 -1.767 -3.408", "H 1.562 -3.239 -1.624", "H -0.801 -2.988 -2.102", "H -2.743 0.480 1.413", "H -1.619 -1.628 0.996", "H -2.370 -0.238 -0.869", "H -0.753 3.559 1.354", "H -0.695 2.819 2.704", "H -0.379 1.512 1.090", "H 1.462 0.115 1.918"], "saddle 3": ["F 1.480 -2.036 -1.707", "Si 0.786 -0.751 -0.973", "F 2.132 -0.113 -0.368", "O -0.163 -1.493 0.107", "Si -0.658 -2.979 0.648", "O -0.103 1.061 0.044", "Si -1.194 0.964 1.304", "O 1.155 3.316 -0.441", "O 0.169 -0.056 -2.309", "H -1.609 -2.739 1.754", "H 0.511 -3.748 1.133", "H -1.324 -3.713 -0.453", "H -1.522 2.353 1.704", "H -0.610 0.246 2.459", "H -2.415 0.272 0.838", "H 2.044 3.330 -0.051", "H 1.303 3.417 -1.395", "H 0.381 1.926 -0.124", "H -0.363 0.742 -2.171"], "the products' complex": ["F 1.826 -2.160 -1.640", "Si 0.354 -1.565 -1.842", "F -0.128 -2.202 -3.226", "O 0.482 0.020 -1.992", "Si 0.061 1.570 -1.582", "O -0.575 -0.452 1.353", "Si -1.688 0.559 2.055", "O 2.049 -0.141 1.525", "O -0.644 -2.072 -0.696", "H 0.949 2.030 -0.491", "H -1.351 1.593 -1.141", "H 0.242 2.409 -2.785", "H -2.983 0.261 1.405", "H -1.784 0.303 3.514", "H -1.315 1.978 1.838", "H 2.486 -0.916 1.137", "H 0.409 -0.309 1.477", "H 2.319 0.602 0.960", "H -0.708 -1.508 0.132"], "saddle 4": ["F -0.131 -2.887 -1.064", "Si 0.208 -1.301 -0.564", "F 1.580 -1.356 -1.478", "O 0.686 0.278 0.049", "Si 1.823 1.350 -0.473", "O -1.179 -0.728 -1.265", "Si -1.964 0.722 -1.199", "O -0.044 0.047 2.554", "O 0.158 -1.843 1.055", "H 1.714 1.602 -1.931", "H 1.586 2.620 0.256", "H 3.197 0.876 -0.170", "H -1.155 1.811 -1.798", "H -2.310 1.078 0.198", "H -3.211 0.565 -1.984", "H -0.963 0.246 2.817", "H 0.163 0.591 1.744", "H -0.146 -2.753 1.201", "H -0.013 -0.920 2.052"], "intermediate 3": ["F -1.929 0.632 -1.940", "Si -0.621 0.093 -1.029", "F -0.921 -1.461 -1.407", "O 0.817 -0.544 0.026", "Si 0.943 -0.403 1.713", "O -1.217 0.658 0.397", "Si -2.529 1.504 0.943", "O 0.515 0.888 -1.923", "O 2.633 -1.754 -1.293", "H 2.217 -1.091 2.022", "H -0.182 -1.096 2.369", "H 1.024 1.017 2.103", "H -3.779 0.759 0.664", "H -2.353 1.659 2.405", "H -2.586 2.838 0.300", "H 1.566 -1.034 -0.480", "H 0.158 1.370 -2.684", "H 2.734 -2.679 -1.017", "H 3.510 -1.356 -1.169"]}, "run_times": ["search by a learned potential (OrbMol-v2) plus a model of solvation, 2 runs (13 to 19 atoms): 125 to 930 s each on 16 vCPUs (AMD EPYC).", "convergence of saddles, with the descents to their ends, by B3LYP-D4 in C-PCM water, in PySCF, 7 runs (19 atoms): 208 to 625 s each on 8 vCPUs (AMD EPYC).", "relaxation of the lowest candidates by B3LYP-D4 in C-PCM water, in PySCF, 6 runs (19 atoms): 30 to 297 s each on 8 vCPUs (AMD EPYC, Intel Xeon).", "vibrations by B3LYP-D4 in C-PCM water, in PySCF, 10 runs (13 to 19 atoms): 110 to 574 s each on 16 vCPUs (AMD EPYC, Intel Xeon).", "def2-TZVPD single points in PySCF, in four functionals in SMD water, and in ωB97M-V also in C-PCM and a vacuum, 15 runs (3 to 19 atoms): 18 to 566 s each on 4 vCPUs (AMD EPYC, Intel Xeon).", "relaxation of the lowest candidates by B3LYP-D4 in C-PCM water, in PySCF, 5 runs (3 to 13 atoms): 16 to 294 s each on 4 vCPUs (AMD EPYC).", "search by a learned potential (OrbMol-v2) plus a model of solvation, 4 runs (3 to 10 atoms): 10 to 237 s each on 4 vCPUs (AMD EPYC, Intel Xeon).", "vibrations by B3LYP-D4 in C-PCM water, in PySCF, 4 runs (3 to 10 atoms): 7 to 150 s each on 4 vCPUs (AMD EPYC, Intel Xeon)."]}